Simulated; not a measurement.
{"step": "Al(CH3CH(CH2)CH3)2(EtCp)* → Al(CH3CH(CH2)CH3)2* + (EtCp)*", "abbreviations": {"CH3CH(CH2)CH3": "isobutyl, C4H9", "EtCp": "ethylcyclopentadienyl, C7H9"}, "face": "Ni₂Al₃(10-11)", "about": "Part of a network of reactions for the thermal atomic layer deposition of Ni2Al3 on itself. The slab was cut from the crystal at rev-vdW-DF2's lattice (a = 4.023, c = 4.895 Å), and is 8.5 Å thick, with its lowest 56% of atoms held and Al outermost. In rev-vdW-DF2 it had the lowest surface energy of 27 endings of 9 low-index faces that aren't polar, each in its smallest cell, at chemical potentials midway between those of the film's equilibria with its two neighbouring solids. In rev-vdW-DF2's tests of this slab with Cl, CO and an adatom, a finer k-mesh than the energies' moved an energy of adsorption by up to 0.01 eV (0.9%), a wider cell (where the site was the same) by 0.01 eV (0.9%), and more held layers by 0.04 eV (2.9%), where the percentages are of those energies' mean size.", "method": "Plane-wave PAW DFT in our DFT code. rev-vdW-DF2 made the structures and vibrations, from starts that learned potentials proposed, and r²SCAN+rVV10, optB88-vdW and RPBE are single points on those structures. optB88-vdW is close kin to rev-vdW-DF2, so their agreement shows little, and RPBE has no dispersion, so it binds large fragments too weakly. A star marks what is adsorbed. Each fragment is alone in its cell on a clean face, where a film that grows is crowded and rough. Energies are electronic, with no zero-point energy unless they say so. The slab is Al96Ni48, with its lowest 80 atoms held, in a cell of 1.93 nm² by 30 Å, with a dipole correction. Its k-mesh is 2×2 shifted for structures and 3×3 for energies, which are extrapolated from a Gaussian smearing of 0.2 eV. Each energy had a search for lower electronic states. rev-vdW-DF2's also tested for a magnet, and the other methods have spin only where it found one. Wavenumbers are with the slab held still, so by the reduced mass the stretch of a bond to one of its atoms is too low, by up to about half where that atom is much the lighter. Reactants and products are each at their lowest found, and apart, from runs that aren't among those timed here. Free molecules and solids were relaxed in rev-vdW-DF2 too, in cells and meshes of their own, and each method has one cutoff for them and the slab. Atoms count as bonded within 1.22 times the sum of their covalent radii plus 0.1 Å, and hollows of different stacking aren't told apart.", "search": "The learned potential PET-MAD began 32 scans, and refined the lowest, which it also tried at 24 other places. Another learned potential climbed from 32 copies of the lowest tops. DFT tried 3 of the lowest paths, and a lower one may exist. Moves between sites and conformers are taken to be faster than the step. One calculator jumped between all these structures, which is the likely cause of any warning on its trajectory's energy.", "known_errors": ["Against 15 barriers of small molecules on Ru, Rh, Ir and NiAl, derived from measurements (three are those of functionals that match molecular beams, one of them RPBE), the mean absolute error was 0.41 eV (46% of the mean size) in rev-vdW-DF2, 0.50 (55%) in r²SCAN+rVV10, 0.35 (39%) in optB88-vdW and 0.16 (18%) in RPBE. On average rev-vdW-DF2 put the 7 from the gas 0.56 eV (77%) too low, the 5 splittings on the surface 0.29 eV (31%) too low and the 3 recombinations 0.28 eV (22%) too high. In rev-vdW-DF2, 29 differences between them of over 0.2 eV (0.87 on average) were 58% off, and 86% had the right sign. So rev-vdW-DF2 missed our pass mark (0.2 eV and 25%, with differences under 50% off and 85% right in sign). RPBE met it. Trends between faces are barely tested. No measured case had a halogen, a precursor or a large ligand, or was on Mo or a silicide.", "In all 26 whole reactions that were checked against tabulated enthalpies (of metal halides, carbonyls and RuO₄), all four methods put the way from the gaseous precursor to the film too far uphill, by a mean 1.6 to 1.9 eV a molecule (47% to 57% of the mean size). Their spread doesn't show this error, and how it's shared among the steps is unknown.", "A random 162 steps were searched again on PET-MAD alone, about three times as hard and from another seed. In rev-vdW-DF2 its top was over 0.1 eV lower (about 14% of a typical barrier) in 24, and that much higher in 11. Only 10 of the lower ones were converged saddles that lead to the products, and those were at most 0.5 eV lower.", "As a test of the program alone, VASP made r²SCAN+rVV10 single points on the same structures for 1099 steps of smaller fragments without spin. Its barriers differed from our DFT code's by a mean 0.004 eV (0.6% of their mean size), and by at most 0.03."], "outcome": "The top is a saddle that was converged on DFT's forces, with a negative curvature along its mode. DFT relaxations from its two sides gave the structures before and after it. Those could stop at 0.05 eV/Å, so either may be a shelf and no true minimum.", "top_above_the_reactants_eV": {"rev-vdW-DF2": 0.14, "r²SCAN+rVV10": 0.22, "optB88-vdW": 0.15, "RPBE": -0.06, "range": "0.28 eV, 196% of their mean size (0.08 eV without RPBE)"}, "top_above_the_free_molecule_eV": {"rev-vdW-DF2": -2.01, "r²SCAN+rVV10": -2.02, "optB88-vdW": -2.14, "RPBE": -0.25, "range": "1.89 eV, 118% of their mean size (0.13 eV without RPBE)", "signs": "agree"}, "reaction_energy_eV": {"rev-vdW-DF2": -0.69, "r²SCAN+rVV10": -0.69, "optB88-vdW": -0.66, "RPBE": -0.77, "range": "0.11 eV, 16% of their mean size (0.03 eV without RPBE)", "signs": "agree"}, "rates": {"about": "By transition-state theory, at kT/h over the highest in free energy of the top and the two sides, with no tunnelling, diffusion or count of equivalent paths. Where two fragments meet, a constant is per site, and is to be multiplied by both coverages. The adsorbate's atoms vibrate harmonically on a rigid slab, with imaginary modes and those under 50 cm⁻¹ raised to that, which understates the entropy of what is loosely bound.", "°C": [200, 300, 400], "forward": {"rev-vdW-DF2_zero_point_change_to_the_top_eV": 0.02, "rev-vdW-DF2_prefactor_over_the_top_at_300_°C_per_s": "5.3e+12", "log10_rate_constant_per_s": {"rev-vdW-DF2": [10.9, 11.2, 11.5], "r²SCAN+rVV10": [10.1, 10.6, 10.9], "optB88-vdW": [10.8, 11.2, 11.4], "RPBE": [13.0, 13.0, 13.0], "range": [2.9, 2.4, 2.1], "range_without_RPBE": [0.8, 0.6, 0.6]}}, "backward": {"rev-vdW-DF2_zero_point_change_to_the_top_eV": 0.05, "rev-vdW-DF2_prefactor_over_the_top_at_300_°C_per_s": "5.2e+12", "log10_rate_constant_per_s": {"rev-vdW-DF2": [3.3, 4.9, 6.1], "r²SCAN+rVV10": [2.5, 4.3, 5.5], "optB88-vdW": [3.6, 5.2, 6.3], "RPBE": [4.5, 6.0, 7.0], "range": [2.0, 1.7, 1.5], "range_without_RPBE": [1.1, 0.9, 0.8]}}, "from_the_gas": {"about": "Of an ideal gas that is trapped at every collision, and then either leaves or takes this step, on 15 sites a nm².", "collisions_per_site_and_s_at_10_Pa": [5300.0, 4800.0, 4400.0], "log10_chance_per_collision": {"rev-vdW-DF2": [0.0, 0.0, 0.0], "r²SCAN+rVV10": [0.0, 0.0, 0.0], "optB88-vdW": [0.0, 0.0, 0.0], "RPBE": [-4.9, -5.2, -5.5], "range": [4.9, 5.2, 5.5], "range_without_RPBE": [0.0, 0.0, 0.0]}}}, "in_rev-vdW-DF2": {"apart": {"Al(CH3CH(CH2)CH3)2(EtCp)*": "Al to 2 Al; C to 1 Al (×4)", "Al(CH3CH(CH2)CH3)2*": "Al to 4 Al; C to 1 Al", "(EtCp)*": "C to 1 Al (×3)"}, "along_the_path": {"before": {"eV_against_the_top_on_the_structures_mesh": -0.02, "parting_Al1–C40_Å": 2.32, "bonded": "Al to 2 Al; C to 1 Al (×3)"}, "top": {"eV_against_the_top_on_the_structures_mesh": 0.0, "parting_Al1–C40_Å": 2.64, "bonded": "Al to 4 Al; C to 1 Al (×3)"}, "after": {"eV_against_the_top_on_the_structures_mesh": -0.19, "parting_Al1–C40_Å": 4.0, "bonded": "Al to 1 Al; C to 1 Al (×3)"}}, "at_the_top": {"bonds_to_the_slab_Å": {"Al1–Al(s)": [2.78, 2.98, 2.99, 3.05], "C38–Al(s)": [2.07], "C40–Al(s)": [2.1], "C42–Al(s)": [2.09]}, "own_bonds_Å": {"Al1–C2": 2.02, "C2–C5": 1.54, "C5–C7": 1.53, "C5–C11": 1.53, "Al1–C15": 2.02, "C15–C18": 1.54, "C18–C20": 1.53, "C18–C24": 1.53, "C28–C32": 1.54, "C32–C35": 1.5, "C35–C36": 1.37, "C36–C38": 1.49, "C38–C40": 1.57, "C35–C42": 1.48, "C40–C42": 1.56}, "bader_charge_e": -1.81, "bader_charges_e": {"Al1": 1.66, "C2": -0.66, "C5": 0.09, "C7": 0.02, "C11": 0.02, "C15": -0.67, "C18": 0.09, "C20": 0.02, "C24": 0.02, "C28": 0.03, "C32": 0.05, "C35": -0.08, "C36": -0.17, "C38": -0.55, "C40": -0.67, "C42": -0.55}, "work_function_eV": {"clean": 3.88, "with_it": 3.69}, "largest_move_of_a_slab_atom_Å": 0.31, "wavenumbers_cm-1": "57i 32 36 44 52 66 73 80 81 91 100 102 120 130 139 148 162 192 230 233 234 247 261 277 286 319 343 360 364 372 376 407 459 463 528 543 578 584 616 617 646 700 767 775 787 802 814 864 873 896 901 923 928 939 942 944 953 957 983 1002 1009 1019 1025 1043 1053 1085 1102 1146 1151 1153 1161 1164 1193 1195 1196 1213 1226 1283 1285 1292 1302 1309 1323 1344 1347 1357 1358 1361 1372 1381 1421 1432 1434 1436 1441 1443 1447 1450 1452 1452 1456 1517 2803 2843 2860 2874 2876 2878 2913 2914 2919 2925 2928 2932 2937 2939 2945 2980 2982 2988 2989 2993 2996 2996 3003 3009 3013 3016 3072", "structure_Å": "Al1 0.00 0.00 2.25; C2 -1.01 -1.54 3.07; H3 -0.70 -2.46 2.53; H4 -2.08 -1.41 2.80; C5 -0.90 -1.83 4.58; H6 -1.49 -2.75 4.78; C7 -1.52 -0.72 5.43; H8 -0.98 0.23 5.29; H9 -1.49 -0.97 6.50; H10 -2.57 -0.55 5.15; C11 0.54 -2.13 4.99; H12 0.62 -2.39 6.06; H13 0.95 -2.97 4.41; H14 1.20 -1.26 4.81; C15 1.35 1.20 3.16; H16 1.53 2.08 2.51; H17 2.27 0.58 3.03; C18 1.30 1.70 4.61; H19 1.07 0.86 5.29; C20 0.24 2.78 4.82; H21 -0.78 2.41 4.60; H22 0.44 3.64 4.17; H23 0.24 3.14 5.86; C24 2.68 2.24 5.03; H25 2.96 3.09 4.38; H26 3.45 1.47 4.93; H27 2.68 2.60 6.07; C28 -3.44 4.82 4.63; H29 -2.35 4.74 4.65; H30 -3.85 4.02 5.26; H31 -3.73 5.79 5.06; C32 -3.97 4.70 3.19; H33 -3.57 5.53 2.59; H34 -5.07 4.81 3.19; C35 -3.59 3.39 2.57; C36 -4.39 2.28 2.48; H37 -5.44 2.26 2.79; C38 -3.64 1.05 2.08; H39 -3.83 0.20 2.75; C40 -2.15 1.53 2.09; H41 -1.71 1.20 3.06; C42 -2.21 3.08 2.10; H43 -1.42 3.56 2.70; Al(s) -0.85 -1.60 -0.13; Al(s) 1.21 1.48 -0.12; Al(s) -1.49 1.06 0.15; Al(s) 1.80 -1.15 0.18; Al(s) -4.30 0.55 0.17; Al(s) -2.10 3.86 0.17"}}, "notes": ["Whatever has over nine atoms other than H is in a wider cell than the rest. Each energy is taken against its own cell's clean slab.", "No barrier was sought between the gas and its adsorbed state.", "In RPBE the top lies below the reactants or the products, so the barrier is only the rise to the higher of those."], "notes_on_the_results": {"doubts": ["Al(CH3CH(CH2)CH3)2(EtCp)* has a ring that lies on the slab, and holds its Al by only one carbon, so it's well on the way to splitting."]}, "run_times": ["a search for a fragment's poses with the learned potential PET-MAD (187 atoms): 2,722 s on 16 vCPUs (Intel Xeon).", "a search for a step's saddles with the learned potential PET-MAD (187 atoms): 3,290 s on 16 vCPUs (Intel Xeon).", "rev-vdW-DF2 search for a saddle and its ends in our DFT code, with the learned potential PET-MAD choosing the steps (187 atoms): 1,751 s on 16 vCPUs (AMD EPYC).", "rev-vdW-DF2 relaxation of a slab in our DFT code (144 atoms): 128 s on 16 vCPUs (Intel Xeon).", "a run of our DFT code that needed more memory, 2 runs (144 to 187 atoms): 312 to 572 s each on 16 vCPUs (AMD EPYC, Intel Xeon).", "rev-vdW-DF2 single point on a slab in our DFT code, with a search for lower electronic states, 2 runs (144 to 187 atoms): 330 to 515 s each on 32 vCPUs (AMD EPYC).", "r²SCAN+rVV10 single point on a slab in our DFT code, with a search for lower electronic states, 2 runs (144 to 187 atoms): 364 to 454 s each on 16 vCPUs (AMD EPYC, Intel Xeon).", "optB88-vdW single point on a slab in our DFT code, with a search for lower electronic states, 2 runs (144 to 187 atoms): 203 to 301 s each on 16 vCPUs (AMD EPYC, Intel Xeon).", "RPBE single point on a slab in our DFT code, with a search for lower electronic states, 2 runs (144 to 187 atoms): 232 to 268 s each on 16 vCPUs (Intel Xeon).", "rev-vdW-DF2 single point on a slab in our DFT code, with a search for lower electronic states (144 atoms): 91 s on 16 vCPUs (Intel Xeon).", "searches for saddles and their ends with a learned potential, and not DFT (187 atoms): 36 s on one shared H100.", "rev-vdW-DF2 force constants of an adsorbate by finite differences in our DFT code, 8 runs (187 atoms): 1,479 to 3,305 s each on 16 vCPUs (AMD EPYC, Intel Xeon)."]}